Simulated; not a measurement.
{"material": "amorphous NbSmO₄ on Ge", "family": "amorphous insulators on silicon, germanium and other cubic channels", "design": {"channel": "Ge", "host": "Sm", "guest": "Nb", "share": 0.5, "nitrogen": 0}, "what": "one cell of amorphous NbSmO₄", "formula": "Nb16Sm16O64", "method": "Quenched from the melt with the learned potential PET-MAD, which also gave the vibrations, and relaxed with its cell in r²SCAN (our DFT code). The gap with vibrations is from one snapshot, so its difference from the gap at rest is noisy. A gap is at Γ. It passes over one filled level for every 20 anions, and up to as many empty ones that are spread over fewer than ten atoms. The number of empty levels that are passed over is 2 in r²SCAN, 1 in HSE06, and in dielectric-dependent PBE0 1 at rest and 1 in the snapshot. So those four gaps may not all end on the same level. With 1 empty level passed over in each, and the same filled ones, the gaps would be 3.85, 4.93, 5.73 and 5.23 eV. Our DFT code is version 0.2.0, and VASP is version 6.6.1, in our patched build r10. PET-MAD gives forces in two ways, as the gradient of its energy and by a quicker direct prediction, which needn't agree with it. This cell was quenched with the gradient, and the glasses in the method's own check against measurements with the direct forces. The optical permittivity is from r²SCAN in VASP.", "check_against_measurements": {"summary": "This method failed its check, against internal photoemission from one group on 12 channels and photoemission from seven groups on silicon. Between channels, a change in the insulator's conduction edge over the channel's valence edge was 0.68 eV off (root mean square), where 0.5 was allowed and predicting no change gives 0.70. A change of insulator was 0.69 eV off for electrons, against 0.64, and 0.87 for holes, against 0.92. Without silica, both were about twice as far off as predicting no change. Against internal photoemission, the conduction edges of insulators other than silica lay 0.5 eV too low on silicon, on average, and 0.5 eV too high on germanium. Barriers for holes were 0.7 eV too high on average, and Al₂O₃'s and HfO₂'s on silicon 0.9 to 2.3 eV too high. Nine of the alloy channels weren't compared, SiGe among them. The channel's gap, which the barrier for electrons subtracts, is unchecked, as are the density, the permittivity and the bonds.", "properties": {}}, "known_limit": "Where our DFT code holds a lanthanide's 4f shell in the core, it uses pslibrary's PAW files with an added f projector. That projector was set by agreement with VASP, so a repeat in VASP isn't wholly independent.", "caveats": ["The learned potential treated Sm as Y. DFT has Sm with its 4f shell in the core, so the edges leave out any 4f levels.", "By our own rule, a cell is partly crystallised if its cations' strongest Bragg peak is over half a perfect crystal's. Glassy ones have 0.15 to 0.4 of it, and some lie between.", "The hybrid's gaps of these glasses can miss those of real films by about 2 eV either way. Silica's is 9.9 eV against a measured 8.9 (Afanas'ev and Stesmans, 2000)."], "quench_ps": 13.8, "partly_crystallised": false, "density_g_cm3": 5.529, "optical_permittivity_zz": 3.947, "gap_ev": {"r2scan": 3.881, "hse06": 4.933, "dielectric_dependent_pbe0": 5.732, "dielectric_dependent_pbe0_with_vibrations": 5.23}, "cations": {"Nb": {"anions_around": 5.375, "median_bond_angstrom": 1.95}, "Sm": {"anions_around": 6.875, "median_bond_angstrom": 2.385}}, "largest_force_left_ev_angstrom": 0.04, "structure_from_learned_potential": {"lattice_angstrom": [[11.329, 0.0, 0.0], [0.0, 11.329, 0.0], [0.0, 0.0, 11.329]], "sites_fractional": [["O", 0.7712, 0.9505, 0.2269], ["O", 0.0739, 0.7462, 0.9199], ["Nb", 0.3879, 0.4968, 0.1195], ["Nb", 0.1176, 0.6856, 0.7694], ["O", 0.4932, 0.9373, 0.6295], ["O", 0.3278, 0.7626, 0.0266], ["O", 0.3561, 0.024, 0.029], ["O", 0.6972, 0.1027, 0.5756], ["Sm", 0.6214, 0.6541, 0.18], ["Nb", 0.1388, 0.4675, 0.3202], ["O", 0.2024, 0.2799, 0.8116], ["Sm", 0.3297, 0.1531, 0.8801], ["O", 0.5726, 0.7283, 0.3718], ["Nb", 0.6246, 0.3074, 0.2238], ["O", 0.1909, 0.1149, 0.4405], ["O", 0.1074, 0.775, 0.6316], ["Nb", 0.4885, 0.3061, 0.5037], ["O", 0.7368, 0.0692, 0.958], ["O", 0.2195, 0.464, 0.1738], ["O", 0.8633, 0.8352, 0.974], ["Sm", 0.3523, 0.7394, 0.3659], ["O", 0.3829, 0.7187, 0.5491], ["O", 0.7818, 0.6226, 0.0267], ["Sm", 0.4989, 0.5893, 0.6134], ["Sm", 0.1464, 0.3958, 0.9582], ["O", 0.9209, 0.0563, 0.0656], ["Nb", 0.7224, 0.7359, 0.4347], ["O", 0.0108, 0.8826, 0.4183], ["O", 0.5187, 0.5693, 0.034], ["O", 0.0617, 0.0988, 0.8973], ["O", 0.9882, 0.5117, 0.3041], ["O", 0.9568, 0.2888, 0.9957], ["Nb", 0.8357, 0.5766, 0.6507], ["Sm", 0.9259, 0.8561, 0.6136], ["Sm", 0.3034, 0.871, 0.638], ["O", 0.7662, 0.8887, 0.4817], ["O", 0.7924, 0.6952, 0.2955], ["Nb", 0.0964, 0.1194, 0.7267], ["O", 0.6473, 0.4626, 0.2582], ["O", 0.2708, 0.744, 0.7858], ["Sm", 0.4028, 0.6363, 0.8798], ["Sm", 0.0699, 0.158, 0.1409], ["Nb", 0.8966, 0.151, 0.9219], ["Sm", 0.8166, 0.0642, 0.3818], ["O", 0.0058, 0.0864, 0.3197], ["O", 0.3832, 0.5063, 0.7328], ["O", 0.8918, 0.6845, 0.5153], ["O", 0.4139, 0.4484, 0.491], ["O", 0.9176, 0.6958, 0.7464], ["O", 0.2326, 0.2366, 0.0527], ["O", 0.9102, 0.1486, 0.7523], ["O", 0.4209, 0.6058, 0.2379], ["O", 0.9896, 0.5244, 0.9826], ["O", 0.0405, 0.0054, 0.6287], ["Sm", 0.3735, 0.1663, 0.1729], ["Nb", 0.9509, 0.6857, 0.0185], ["O", 0.3019, 0.5013, 0.9736], ["O", 0.0864, 0.2932, 0.2803], ["Sm", 0.2518, 0.3903, 0.6526], ["O", 0.6841, 0.3354, 0.0595], ["O", 0.5632, 0.0952, 0.813], ["O", 0.7395, 0.8899, 0.7357], ["O", 0.3883, 0.2417, 0.6112], ["O", 0.4745, 0.2784, 0.9151], ["O", 0.1893, 0.8323, 0.2483], ["O", 0.2472, 0.0423, 0.742], ["O", 0.7405, 0.2186, 0.2907], ["O", 0.1628, 0.3799, 0.4658], ["O", 0.5015, 0.2365, 0.3452], ["O", 0.185, 0.6188, 0.3763], ["O", 0.4473, 0.3503, 0.1601], ["O", 0.0967, 0.2448, 0.6167], ["O", 0.6282, 0.3496, 0.5771], ["O", 0.6456, 0.8282, 0.0449], ["O", 0.9076, 0.208, 0.4859], ["Nb", 0.1453, 0.9643, 0.3574], ["Sm", 0.7963, 0.2649, 0.6378], ["O", 0.1302, 0.5229, 0.7609], ["O", 0.2647, 0.903, 0.4528], ["O", 0.7547, 0.271, 0.8564], ["Nb", 0.7686, 0.9389, 0.0678], ["O", 0.5496, 0.6972, 0.7778], ["Nb", 0.6245, 0.0032, 0.6876], ["Nb", 0.0695, 0.2251, 0.439], ["Sm", 0.0039, 0.7014, 0.3481], ["Nb", 0.3077, 0.8883, 0.1216], ["O", 0.4247, 0.8771, 0.2279], ["O", 0.9984, 0.7264, 0.1601], ["O", 0.2153, 0.0464, 0.2112], ["O", 0.6909, 0.6169, 0.5629], ["Nb", 0.6122, 0.2093, 0.9524], ["O", 0.8975, 0.4343, 0.6207], ["O", 0.5643, 0.1548, 0.1063], ["Sm", 0.7076, 0.7346, 0.8658], ["Sm", 0.812, 0.44, 0.9566], ["O", 0.7536, 0.5411, 0.7933]]}, "structure_after_r2scan": {"lattice_angstrom": [[11.304, 0.159, 0.152], [0.159, 11.364, -0.256], [0.152, -0.256, 11.505]], "sites_fractional": [["O", 0.7496, 0.9467, 0.2141], ["O", 0.056, 0.7632, 0.9108], ["Nb", 0.4363, 0.4731, 0.1309], ["Nb", 0.1067, 0.6787, 0.7709], ["O", 0.4889, 0.9365, 0.6195], ["O", 0.3255, 0.7939, 0.0126], ["O", 0.3743, 0.0468, 0.0704], ["O", 0.6889, 0.1097, 0.5774], ["Sm", 0.6064, 0.7147, 0.1694], ["Nb", 0.1667, 0.4572, 0.3331], ["O", 0.1965, 0.273, 0.8188], ["Sm", 0.3425, 0.1646, 0.9146], ["O", 0.5717, 0.7364, 0.379], ["Nb", 0.6174, 0.2771, 0.2085], ["O", 0.2112, 0.115, 0.4077], ["O", 0.1057, 0.7465, 0.6273], ["Nb", 0.4903, 0.2996, 0.4984], ["O", 0.7535, 0.0734, 0.8946], ["O", 0.3079, 0.4106, 0.2555], ["O", 0.8456, 0.8648, 0.9727], ["Sm", 0.3568, 0.7345, 0.3739], ["O", 0.3811, 0.7089, 0.5591], ["O", 0.767, 0.6587, 0.0251], ["Sm", 0.4983, 0.5753, 0.6257], ["Sm", 0.1298, 0.4093, 0.9636], ["O", 0.8781, 0.0922, 0.0668], ["Nb", 0.7226, 0.7314, 0.4336], ["O", 0.0133, 0.8809, 0.4175], ["O", 0.5439, 0.5532, 0.0319], ["O", 0.0551, 0.0953, 0.9112], ["O", 0.0452, 0.5053, 0.2432], ["O", 0.9474, 0.3089, 0.9852], ["Nb", 0.833, 0.5814, 0.644], ["Sm", 0.9317, 0.858, 0.6102], ["Sm", 0.2914, 0.8675, 0.6504], ["O", 0.7674, 0.8844, 0.474], ["O", 0.7887, 0.6839, 0.2911], ["Nb", 0.117, 0.1157, 0.7438], ["O", 0.5986, 0.4334, 0.2437], ["O", 0.2585, 0.7297, 0.7908], ["Sm", 0.3902, 0.6255, 0.8993], ["Sm", 0.0497, 0.1531, 0.1365], ["Nb", 0.8973, 0.1651, 0.9102], ["Sm", 0.8144, 0.0554, 0.3796], ["O", 0.009, 0.0829, 0.3254], ["O", 0.3782, 0.4926, 0.7507], ["O", 0.8928, 0.6793, 0.506], ["O", 0.3931, 0.4324, 0.5007], ["O", 0.9097, 0.6999, 0.7406], ["O", 0.209, 0.2478, 0.0605], ["O", 0.9359, 0.1665, 0.7456], ["O", 0.4325, 0.6092, 0.2271], ["O", 0.972, 0.5541, 0.984], ["O", 0.0808, 0.9793, 0.6593], ["Sm", 0.3171, 0.2008, 0.2254], ["Nb", 0.9335, 0.7217, 0.0177], ["O", 0.3082, 0.4911, 0.0295], ["O", 0.1117, 0.2808, 0.2876], ["Sm", 0.2504, 0.3795, 0.6566], ["O", 0.695, 0.3183, 0.0562], ["O", 0.5465, 0.084, 0.8177], ["O", 0.7293, 0.8904, 0.7139], ["O", 0.4038, 0.2276, 0.6057], ["O", 0.4962, 0.2903, 0.8951], ["O", 0.2073, 0.8234, 0.2528], ["O", 0.2652, 0.0428, 0.7771], ["O", 0.7351, 0.2111, 0.2942], ["O", 0.131, 0.384, 0.4805], ["O", 0.493, 0.2261, 0.3403], ["O", 0.1886, 0.6116, 0.3891], ["O", 0.4601, 0.2971, 0.1228], ["O", 0.1303, 0.2085, 0.6069], ["O", 0.6221, 0.3663, 0.5679], ["O", 0.6207, 0.8597, 0.0237], ["O", 0.9165, 0.2019, 0.4931], ["Nb", 0.1482, 0.9564, 0.3536], ["Sm", 0.7913, 0.275, 0.6388], ["O", 0.1255, 0.5146, 0.7789], ["O", 0.2571, 0.9023, 0.4604], ["O", 0.7532, 0.2873, 0.8422], ["Nb", 0.7342, 0.977, 0.0614], ["O", 0.5305, 0.6952, 0.7883], ["Nb", 0.6129, 0.0064, 0.6807], ["Nb", 0.0765, 0.2185, 0.444], ["Sm", 0.0059, 0.6911, 0.3293], ["Nb", 0.3254, 0.9019, 0.1298], ["O", 0.4479, 0.857, 0.2221], ["O", 0.9845, 0.7675, 0.1571], ["O", 0.1943, 0.0262, 0.196], ["O", 0.6887, 0.6248, 0.5633], ["Nb", 0.6283, 0.2093, 0.9311], ["O", 0.8999, 0.4394, 0.6084], ["O", 0.6183, 0.1171, 0.0762], ["Sm", 0.6966, 0.7549, 0.8552], ["Sm", 0.7914, 0.4646, 0.9629], ["O", 0.7468, 0.5467, 0.7828]]}, "run_times": ["r²SCAN and HSE06 on the channel's crystal in our DFT code (8 atoms): 44 s on 16 vCPUs (Intel Xeon).", "melt and quench of the insulator on the channel with PET-MAD, 10 runs (224 atoms): 546 to 1,576 s each on 16 vCPUs (AMD EPYC, Intel Xeon).", "r²SCAN relaxation of the stack in our DFT code, 10 runs (224 atoms): 318 to 678 s each on 16 vCPUs (AMD EPYC, Intel Xeon).", "melt, quench and vibrations of the glass with PET-MAD, on its energy's gradient, 6 runs (96 atoms): 2,346 to 3,596 s each on 4 vCPUs (AMD EPYC).", "r²SCAN relaxation of the glass in our DFT code, 6 runs (96 atoms): 144 to 917 s each on 16 vCPUs (AMD EPYC, Intel Xeon).", "levels of the glass in our DFT code, once with HSE06 and twice with dielectric-dependent PBE0, 6 runs (96 atoms): 215 to 375 s each on 16 vCPUs (AMD EPYC)."]}